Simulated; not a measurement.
{"subject": "Segregation of C in place of Si to the (101) twin boundary of TiSi2 (C54)", "series": ["Guests in place of Si at the (101) twin boundary of TiSi2 (C54), in which the guest changes", "C in place of Si at the grain boundaries of TiSi2 (C54), in which the boundary changes"], "method": "Plane-wave PAW r²SCAN, at a cutoff of 390 eV, with no spin–orbit coupling, zero-point energy or entropy. The periodic cell has 168 sites and one guest for every 0.80 nm² of the boundary, 9.6 Å from its images. Its size is fixed, and its second boundary, whose atoms are held, is 14.5 Å away. The learned potential PET-MAD proposed forms at the boundary from 36 starts. r²SCAN relaxed 4 of those forms, mostly the likeliest to be lowest. The perfect crystal, in a cell of 96 sites, was searched likewise. Throughout, the perfect crystal included, the guest replaces one Si atom. It may prefer another sort of site, which isn't compared here. A guest beside a vacancy wasn't tried, and a large one may lie lower there. Relaxations ran to 0.015 eV/Å, looser than the program's default, on 6 k-points with a Gaussian smearing of 0.25 eV. Each energy is a single point on 24 k-points, at a smearing of 0.15 eV, with a search for lower electronic states, extrapolated to no smearing. In those the program solves a few k-points and interpolates to the rest, which isn't its default, and the search's trials take a coarser mesh. The other cells' meshes are about as dense. The other methods are such single points on r²SCAN's lowest structures, scaled to their own volume of TiSi2: PBEsol (390 eV, lengths × 0.996) and RPBE (390 eV, lengths × 1.0114). Neighbours are an element's atoms up to 1.25 times as far as its nearest. A segregation energy is a form's energy less that of the guest's lowest form in the perfect crystal, so a negative one means that the boundary binds it. Whether the guest would dissolve or precipitate isn't tested.", "known_errors": "In our tests on 6 cases in conducting compounds, twice the area moved the lowest segregation energy by 0.03 eV on average (3% of the mean size, and at most 0.05 eV), and the change in the work of separation by 0.02 eV on average (2% of the mean size, and at most 0.03 eV). Harder searches on other potentials found a form over 0.05 eV lower, in the bulk or at the boundary, in 1 of 20 random cases, and on the faces in 1 of 20. The wider cells were of NiAl, RuAl and TiN, the searches were in those, ZrN and TaN, and neither had a silicide or an antisite.", "lab_check": "Too few measurements could be compared to pass or fail our segregation energies in conducting compounds. Against the only one, a loosely measured free energy in NiAl, r²SCAN bound the guest too strongly, by 438% of the measured size.", "clean_boundary": {"method": "r²SCAN", "crystal": "C54", "disorientation_deg": 58.59, "energy_J_m2": 0.306, "excess_volume_A": -0.12, "work_of_separation_J_m2": 3.55, "roomiest_hole_radius_A": 1.76, "roomiest_hole_radius_in_the_bulk_A": 1.74, "repeat_in_coincidence_cells": 1, "found_by": "A search of 928 trials on interatomic potentials, ranked by the learned PET-MAD, varied the grains' slide, the boundary's number of atoms and its repeat, at the crystal's composition. r²SCAN relaxed the lowest candidates, and this is the lowest of those that ended soundly, or the simplest that ties with it."}, "in_the_perfect_crystal": [{"form": "off its site, with one Si site left empty 1.7 Å away", "r²SCAN": {"site_without_the_guest": {"neighbours": "5 Si at a mean 2.66 Å and 5 Ti at a mean 2.67 Å", "Voronoi_volume_A3": 13.9}, "guest_off_that_site_A": 1.73, "guest_to_neighbours_A": {"Si": [1.92, 1.92, 1.93], "Ti": [2.47, 2.55, 2.57, 2.61]}, "guest_Voronoi_volume_A3": 11.7, "largest_move_of_the_host_A": 0.23, "guest_Bader_charge_e": -2.54}}], "at_the_boundary": [{"form": "in place of Si, on the plane", "such_places_per_nm2": 4.98, "r²SCAN": {"site_without_the_guest": {"neighbours": "5 Ti at a mean 2.61 Å and 6 Si at a mean 2.72 Å", "Voronoi_volume_A3": 13.6}, "guest_off_that_site_A": 1.48, "guest_to_neighbours_A": {"Si": [1.86, 1.95], "Ti": [2.04, 2.04, 2.19]}, "guest_Voronoi_volume_A3": 11.4, "largest_move_of_the_host_A": 0.09, "guest_Bader_charge_e": -2.3, "segregation_energy_eV": -1.58}}, {"form": "off its site, on the plane, with one Si site left empty 1.7 Å away", "such_places_per_nm2": 4.98, "r²SCAN": {"site_without_the_guest": {"neighbours": "8 Si at a mean 2.82 Å and 5 Ti at a mean 2.63 Å", "Voronoi_volume_A3": 13.6}, "guest_off_that_site_A": 1.68, "guest_to_neighbours_A": {"Si": [1.84, 1.88], "Ti": [2.05, 2.05, 2.17]}, "guest_Voronoi_volume_A3": 10.9, "largest_move_of_the_host_A": 0.22, "guest_Bader_charge_e": -2.39, "segregation_energy_eV": -0.46}}, {"form": "in place of Si, 1.2 Å from the plane", "such_places_per_nm2": 9.95, "r²SCAN": {"site_without_the_guest": {"neighbours": "5 Si at a mean 2.62 Å and 5 Ti at a mean 2.67 Å", "Voronoi_volume_A3": 13.7}, "guest_off_that_site_A": 0.91, "guest_to_neighbours_A": {"Si": [1.93, 2.02], "Ti": [2.34, 2.4, 2.42, 2.51]}, "guest_Voronoi_volume_A3": 12.2, "largest_move_of_the_host_A": 0.16, "guest_Bader_charge_e": -2.11, "segregation_energy_eV": -0.42}}, {"form": "in place of Si, 2.1 Å from the plane", "such_places_per_nm2": 9.95, "r²SCAN": {"site_without_the_guest": {"neighbours": "6 Si at a mean 2.71 Å and 5 Ti at a mean 2.66 Å", "Voronoi_volume_A3": 13.7}, "guest_off_that_site_A": 0.5, "guest_to_neighbours_A": {"Si": [2.08, 2.33], "Ti": [2.33, 2.38, 2.45, 2.54]}, "guest_Voronoi_volume_A3": 12.5, "largest_move_of_the_host_A": 0.2, "guest_Bader_charge_e": -1.56, "segregation_energy_eV": 0.08}}], "lowest_form": {"segregation_energy_eV": {"r²SCAN": -1.58, "PBEsol": -1.52, "RPBE": -1.51}, "agreement": "The methods agree on the sign. In r²SCAN, PBEsol and RPBE the boundary binds the guest. They span 0.07 eV, or 4% of the largest."}, "cohesion": {"method": "The cell is parted at the weakest cut that was found for the clean boundary (others may be as weak) by 13 Å of vacuum, with a dipole correction, and relaxed. The change in the work of separation is the guest's energy on the faces less that in its lowest form at the boundary (Rice and Wang's measure), so a positive one strengthens it and a negative one embrittles it. This is ideal brittle parting, with no plasticity, and it matters only as far as the guest gathers there. r²SCAN relaxed 3 of the potential's forms on the faces.", "lab_check": "Too few measurements could be compared to pass or fail our changes to cohesion in conducting compounds. r²SCAN had the right sign for 0 of 2 guests that mechanical tests find to strengthen NiAl's boundaries, or for 2 of 2 with the guest left where the cut finds it. No other compound was checked.", "doubts": ["Some of these results are doubtful; see the notes after them."], "with_the_guest_in_its_lowest_form_on_or_just_under_either_face": {"form": "0.2 Å beyond the outermost plane of a face that ends in Si and Ti, with one Si site left empty 1.8 Å away", "r²SCAN": {"site_without_the_guest": {"neighbours": "4 Si at a mean 2.68 Å and 3 Ti at a mean 2.62 Å"}, "guest_off_that_site_A": 1.81, "guest_to_neighbours_A": {"Si": [1.86, 1.88], "Ti": [2.06, 2.17]}, "largest_move_of_the_host_A": 0.55, "guest_Bader_charge_e": -2.29, "change_in_work_function_eV": -0.03, "segregation_energy_eV": -2.58}, "change_in_work_of_separation_eV_per_guest": {"r²SCAN": -1.0, "PBEsol": -1.01, "RPBE": -1.01}, "at_this_coverage": {"r²SCAN": {"J_m2": -0.2, "percent_of_the_clean_work": -5.6}}, "agreement": "The methods agree on the sign. In r²SCAN, PBEsol and RPBE it lowers the work of separation of the boundary. They span 0.01 eV, or 1% of the largest."}, "with_the_guest_left_where_that_cut_finds_it": "the same form", "notes_on_the_results": {"doubts": ["The host's moves on the faces count from a stored cell, which moves by up to 0.6 Å with no guest.", "In r²SCAN, on the faces, the cell without the guest is magnetic, which may be an artefact."]}}, "structure": {"about": "The lowest form at the boundary, relaxed in r²SCAN, in Å, from the guest outwards. The boundary is normal to z.", "cell": [[8.228, 4.885, 0.0], [-8.228, 4.885, 0.0], [0.0, 0.0, 28.94]], "atoms": "C 0.00 0.00 0.00; Si 1.52 -1.06 0.00; Si -1.36 -1.40 0.00; Ti 0.07 -0.19 -2.03; Ti 0.07 -0.19 2.03; Ti -1.92 1.06 0.00; Si -0.63 2.26 -2.05; Si -0.63 2.26 2.05; Si -0.66 -2.64 -2.06; Si -0.66 -2.64 2.06; Si -2.73 -0.19 -2.09; Si -2.73 -0.19 2.09; Si 2.85 -0.15 -2.04; Si 2.84 -0.15 2.04; Si 0.73 -3.59 0.00; Si 3.51 1.11 0.00; Ti 2.13 2.27 -2.02; Ti 2.13 2.27 2.02; Si -1.35 3.51 0.00; Ti 2.13 -2.61 -1.98; Ti 2.13 -2.61 1.98; Si 1.50 3.69 0.00; Ti -4.00 -1.34 0.00; Ti 4.21 -1.33 0.00; Si 0.83 -1.45 -4.13; Si 0.83 -1.45 4.13; Si -1.28 0.98 -4.16; Si -1.28 0.98 4.16; Si 1.42 1.01 -4.12; Si 1.42 1.01 4.13; Si -3.29 2.26 -2.06; Si -3.29 2.26 2.06; Si -3.31 -2.63 -2.07; Si -3.32 -2.63 2.07; Si -4.65 1.10 0.00; Ti -1.98 -1.47 -4.14; Ti -1.98 -1.47 4.14; Ti 0.10 4.70 -1.97; Ti 0.10 4.70 1.97; Si 0.81 3.44 4.10; Si 0.81 3.44 -4.10; Si 3.47 -1.46 -4.12; Si 3.47 -1.46 4.12; Ti -1.97 3.41 -4.12; Ti -1.98 3.41 4.12; Si -5.36 -0.17 -2.02; Si -5.36 -0.17 2.02; Si 1.41 -3.89 -4.09; Si 1.41 -3.89 4.09; Si -1.26 -3.92 4.14; Si -1.26 -3.92 -4.14; Ti -4.04 0.98 -4.13; Ti -4.04 0.98 4.13; Si 5.51 -0.19 -2.07; Si 5.51 -0.19 2.07; Ti 4.19 0.98 -4.13; Ti 4.19 0.98 4.14; Si -0.63 -0.29 -6.21; Si -0.63 -0.29 6.21; Ti 6.23 1.08 0.00; Si -4.77 -1.46 4.12; Si -4.77 -1.46 -4.12; Ti 2.14 -0.29 -6.19; Ti 2.14 -0.29 6.19; Ti 0.08 2.16 -6.19; Ti 0.08 2.16 6.19; Ti 0.08 -2.74 -6.18; Ti 0.08 -2.74 6.18; Si -3.31 -0.30 -6.21; Si -3.31 -0.30 6.21; Si -2.70 2.15 -6.21; Si -2.70 2.15 6.21; Si 2.86 2.16 -6.20; Si 2.86 2.16 6.20; Si -2.70 -2.74 -6.21; Si -2.70 -2.74 6.22; Si 2.86 -2.73 -6.20; Si 2.86 -2.73 6.20; Si 4.91 -0.30 -6.21; Si 4.91 -0.30 6.21; Si 0.80 0.89 -8.27; Si 0.80 0.89 8.27; Si -1.26 -1.57 -8.28; Si -1.26 -1.57 8.28; Si 1.41 -1.56 -8.27; Si 1.41 -1.56 8.27; Ti -1.98 0.87 -8.30; Ti -1.98 0.87 8.30; Ti -6.09 -0.28 -6.18; Ti -6.09 -0.28 6.18; Si -1.26 3.31 -8.28; Si -1.26 3.31 8.28; Si 3.47 0.87 -8.27; Si 3.47 0.87 8.28; Si 1.41 3.33 -8.27; Si 1.42 3.33 8.27; Si 0.80 -4.00 -8.27; Si 0.80 -4.00 8.27; Ti -4.04 -1.57 -8.30; Ti -4.04 -1.57 8.30; Ti 4.19 -1.57 -8.30; Ti 4.19 -1.57 8.30; Si -4.75 0.87 -8.27; Si -4.75 0.87 8.27; Si 7.59 -0.29 -6.21; Si 7.59 -0.29 6.21; Ti 0.08 -0.39 -10.34; Ti 0.08 -0.39 10.34; Ti 6.25 0.87 -8.30; Ti 6.25 0.87 8.30; Si -0.64 2.05 -10.34; Si -0.64 2.05 10.34; Si -2.71 -0.42 -10.38; Si -2.71 -0.42 10.38; Si 2.86 -0.39 -10.34; Si 2.86 -0.39 10.34; Si -0.64 -2.83 -10.34; Si -0.64 -2.83 10.34; Ti 2.14 2.05 -10.34; Ti 2.14 2.05 10.34; Ti 2.13 -2.84 -10.34; Ti 2.14 -2.84 10.34; Si -3.30 2.02 -10.38; Si -3.30 2.02 10.38; Si -3.30 -2.86 -10.38; Si -3.30 -2.86 10.38; Ti 0.08 4.49 -10.34; Ti 0.08 4.49 10.34; Si -5.37 -0.39 -10.34; Si -5.37 -0.39 10.34; Si 5.52 -0.42 -10.38; Si 5.52 -0.42 10.38; Si 1.41 0.77 -12.40; Si 1.41 0.77 12.40; Si -1.24 0.76 -12.43; Si -1.24 0.76 12.43; Si 0.81 -1.67 -12.40; Si 0.81 -1.67 12.40; Ti -1.99 -1.68 -12.49; Ti -1.99 -1.68 12.49; Si 0.81 3.22 -12.40; Si 0.81 3.22 12.40; Si 3.46 -1.68 -12.43; Si 3.46 -1.68 12.43; Ti -1.99 3.21 -12.49; Ti -1.99 3.21 12.49; Ti -4.03 0.76 -12.49; Ti -4.03 0.76 12.49; Si -1.24 -4.12 -12.43; Si -1.24 -4.12 12.43; Ti 4.20 0.76 -12.49; Ti 4.20 0.76 12.49; Si -4.77 -1.68 -12.43; Si -4.77 -1.68 12.43; Si -6.82 0.77 12.40; Si -6.82 0.77 -12.40; Si -0.54 -0.50 -14.47; Ti 0.10 1.94 -14.47; Ti 2.12 -0.51 -14.47; Ti 0.10 -2.95 -14.47; Si -2.61 1.73 -14.47; Si 2.76 1.94 -14.47; Si -3.41 -0.71 -14.47; Si 2.76 -2.95 -14.47; Si -2.61 -3.15 -14.47; Si -0.54 4.38 -14.47; Si 4.82 -0.71 -14.47; Ti -6.11 -0.51 -14.47"}, "run_times": ["relaxations with the learned potential PET-MAD, which propose the guest's sites, 3 runs (96 to 168 atoms): 109 to 405 s each on 16 vCPUs (Intel Xeon).", "r²SCAN relaxation, 11 runs (96 to 168 atoms): 55 to 674 s each on 8 vCPUs (AMD EPYC, Intel Xeon).", "r²SCAN single point, with a search for lower electronic states, in the DFT code, 2 runs (96 atoms): 425 to 1,878 s each on 8 vCPUs (AMD EPYC, Intel Xeon).", "PBEsol stresses of the perfect crystal, for its lattice, in the DFT code (6 atoms): 76 s on 16 vCPUs (AMD EPYC).", "PBEsol single point, with a search for lower electronic states, in the DFT code, 2 runs (96 atoms): 196 to 518 s each on 8 vCPUs (AMD EPYC, Intel Xeon).", "RPBE stresses of the perfect crystal, for its lattice, in the DFT code (6 atoms): 59 s on 16 vCPUs (AMD EPYC).", "RPBE single point, with a search for lower electronic states, in the DFT code, 2 runs (96 atoms): 189 to 247 s each on 8 vCPUs (AMD EPYC).", "r²SCAN single point, with a search for lower electronic states, in the DFT code, 5 runs (168 atoms): 446 to 587 s each on 16 vCPUs (AMD EPYC, Intel Xeon).", "PBEsol single point, with a search for lower electronic states, in the DFT code, 2 runs (168 atoms): 31 to 34 s each on one H100.", "PBEsol single point, with a search for lower electronic states, in the DFT code, 2 runs (168 atoms): 23 to 33 s each on one H200.", "RPBE single point, with a search for lower electronic states, in the DFT code, 2 runs (168 atoms): 20 to 31 s each on one H100.", "RPBE single point, with a search for lower electronic states, in the DFT code, 2 runs (168 atoms): 20 to 30 s each on one H200.", "r²SCAN relaxation (168 atoms): 32 s on one H200.", "r²SCAN relaxation, 6 runs (168 atoms): 28 to 46 s each on one H100.", "r²SCAN single point, with a search for lower electronic states, in the DFT code (168 atoms): 83 s on one H200.", "r²SCAN single point, with a search for lower electronic states, in the DFT code (168 atoms): 77 s on one H100."]}